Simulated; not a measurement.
{"formula": "Cs2Rb5Au3O2", "space_group": "I4/mmm", "property": "Mössbauer parameters", "of": {"nucleus": "197Au"}, "method": {"name": "r²SCAN", "program": "dft", "known_error": "Those of linear gold(I) were 11 to 38% too small, and those of square-planar gold(III) up to 1.9 mm/s off, most of all where the measured one is near zero."}, "notes": ["Spin–orbit coupling is left out, which can move the gradients at and beside Au. In our tests it moved some heavy elements' by next to nothing, and Bi's in Bi₂Se₃ by over half.", "The line was fitted to shifts from −1.47 to +2.45 mm/s, so one outside that range may be further off.", "The remaining notes are on the crystal's structure and ground state.", "In an intermetallic compound, boride, carbide or silicide of a transition metal, the gap in r²SCAN can be too wide as well as too narrow."], "structure": {"cell": {"a": 5.532, "c": 28.686}, "sites": [["Cs", "4e", 0, 0, 0.1918], ["Rb", "2a", 0, 0, 0], ["Rb", "8g", 0, 0.5, 0.094], ["Au", "2b", 0, 0, 0.5], ["Au", "4e", 0, 0, 0.3235], ["O", "4e", 0, 0, 0.0972]], "relaxed_in": "r²SCAN", "starting_structure": "a calculated one from the Alexandria database"}, "values": {"sites": {"Au1": {"isomer_shift_mm_per_s": null, "quadrupole_splitting_mm_per_s": -0.16, "Vzz_1e21_V_per_m2": -1.5, "asymmetry": 0, "Vzz_axis": "along c"}, "Au2": {"isomer_shift_mm_per_s": null, "quadrupole_splitting_mm_per_s": -0.24, "Vzz_1e21_V_per_m2": -2.23, "asymmetry": 0, "Vzz_axis": "along c (towards a neighbouring Cs)"}}}, "ground_state": {"method": "r²SCAN", "program": "dft", "energy_above_hull_meV_per_atom": 12, "magnetic_order": "none"}, "notes_on_the_results": {"notes": ["The parameters are for atoms at rest. Velocities are for the γ ray of 77.3 keV. The splitting has the sign of eQVzz, for the ground level's tabulated quadrupole moment Q of +547 mb (Stone, IAEA, INDC(NDS)-0833, 2021). A site's number counts its element's sites in the structure's order.", "At Au1 the isomer shift comes out as +7.70 mm/s.", "At Au2 the isomer shift comes out as +8.11 mm/s.", "By Löwdin's projections in the DFT code, Au1's d orbitals hold 9.96 electrons, and dxy + dx²−y² − (dxz + dyz)/2 − dz² is 0.00, with z along the axis of Vzz; Au2's d orbitals hold 9.90 electrons, and dxy + dx²−y² − (dxz + dyz)/2 − dz² is −0.01, with z along the axis of Vzz. These counts move charge from anions to cations, so they compare only between sites with like neighbours, and to about 0.03 electron. A positive imbalance makes Vzz more positive, but uneven p orbitals, which aren't counted, often outweigh it.", "The isomer shift is against a source in Pt, from the density at the nucleus by a straight line that is fitted to the measured shifts of 12 sites. It misses those by nearly a fifth of their range, so the shift isn't given as a value."]}, "run_times": {"this_property": ["r²SCAN single point with electric field gradients (12 atoms, 100 k-points): 22 s on 4 vCPUs (Intel Xeon).", "r²SCAN single point (12 atoms, 100 k-points): 23 s on 4 vCPUs (Intel Xeon).", "Together these used 3.0 vCPU-minutes."]}}